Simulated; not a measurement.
{"formula": "K2Li2HfS4", "space_group": "C2/m", "property": "spin–orbit splittings at the band edges", "method": {"name": "r²SCAN with spin–orbit coupling", "program": "dft", "known_error": "In our tests on 11 semiconductors with no atom heavier than tellurium, r²SCAN's split-off energies were typically 5% under the measured ones (in Carrier and Wei, arXiv:cond-mat/0403409), while its gaps are usually too narrow, and its spin splittings have had only one test against measurement (Sakano et al., arXiv:1205.3005)."}, "notes": ["The bands, and so the gap, were made self-consistent with spin–orbit coupling, with no atom moved.", "The crystal has an inversion, which with time reversal keeps every level twofold, so no band's spins are split.", "The remaining notes are on the crystal's structure and ground state.", "The gap in r²SCAN is typically 20 to 30% too narrow, by our tests."], "structure": {"cell": {"a": 14.331, "b": 3.862, "c": 7.394, "beta": 110.15}, "sites": [["K", "4i", 0.1378, 0, 0.5599], ["Li", "4i", 0.319, 0, 0.0161], ["Hf", "2a", 0, 0, 0], ["S", "4i", 0.189, 0, 0.1679], ["S", "4i", 0.4855, 0, 0.2253]], "relaxed_in": "r²SCAN", "starting_structure": "a calculated one from the Alexandria database"}, "values": {"r²SCAN_gap_without_the_coupling_eV": 1.84, "r²SCAN_gap_with_the_coupling_eV": 1.84, "valence_top_at": "Γ", "conduction_bottom_at": "Γ", "valence_spin_splitting_meV": 0, "valence_spin_splitting_coefficient_α_eV_Å": 0, "conduction_spin_splitting_meV": 0, "conduction_spin_splitting_coefficient_α_eV_Å": 0}, "ground_state": {"method": "r²SCAN", "program": "dft", "energy_above_hull_meV_per_atom": 0, "magnetic_order": "none"}, "notes_on_the_results": {"notes": ["Without the coupling, neither edge is a threefold level that lies clear of the other bands, so no split-off energy is given."]}, "run_times": {"this_property": ["r²SCAN+SOC single point with band energies (9 atoms, 60 k-points, with a search for the band edges over many further k-points): 8 s on 16 vCPUs (AMD EPYC)."]}}